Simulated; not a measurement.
{"formula": "Pd2ZrGa", "space_group": "Fm-3m", "property": "optical response and colour of a metal", "method": {"name": "r²SCAN", "program": "dft", "known_error": "In our tests on 21 metals, its reflectance near 633 nm missed the measured one by 4 percentage points in the median, but by 19 to 28 in copper, TiN and AuAl₂, and in an earlier test by 38 in VN."}, "notes": ["The spectrum is that of independent particles, without local fields or spin–orbit coupling. The free electrons' damping isn't calculated, but taken as 0.1 eV. The transitions between bands are smeared by 0.1 eV, and their lifetimes, which would smooth peaks and dips, are left out.", "A reflectance is a flat surface's at normal incidence, and the colour is that of its mirror reflection in daylight. They and ε are means over polarisations. The film is free-standing and has that mean ε, and the sunlight is AM1.5G. The sphere is far smaller than the wavelength, and a value for a range is a mean over photon energy. The dip is the lowest clear local minimum from 390 to 750 nm, and its place is only rough.", "The lowest plasmon is taken as the first energy at which ε₁ rises through zero with an ε₂ under 2, or under 5 if that zero is sharp. The strongest peak of energy loss can lie far higher. Over 8 eV ε₁ often grazes zero, so the plasmon can be many eV wide, and another zero could have counted. Its energy hasn't been tested against measurement."], "structure": {"cell": {"a": 6.411}, "sites": [["Pd", "8c", 0.25, 0.25, 0.25], ["Zr", "4a", 0, 0, 0], ["Ga", "4b", 0.5, 0.5, 0.5]], "relaxed_in": "r²SCAN", "starting_structure": "a calculated one from the Materials Cloud three-dimensional crystals database, as copied in the data set Massive Atomic Diversity"}, "values": {"unscreened_plasma_energy_of_free_electrons_eV": 4.38, "lowest_plasmon_eV": 13.79, "interband_onset_eV": null, "reflectance_percent": {"450 nm": 37, "550 nm": 39, "633 nm": 37, "650 nm": 37}, "permittivity_at_633_nm": {"ε1": 3.1, "ε2": 9.5}, "dip_in_reflectance": {"wavelength_nm": 640, "reflectance_percent": 37}, "interband_ε2": {"0.5 eV": 43, "0.75 eV": 44, "1 eV": 41, "1.25 eV": 21, "1.5 eV": 13, "2 eV": 9.6, "3 eV": 11, "5 eV": 15}, "colour_CIELAB": {"L*": 69, "a*": -4, "b*": 2, "C*": 4}, "sunlight_absorbed_by_an_opaque_piece_percent": 46, "daylight_through_a_10_nm_film_percent": 37, "absorption_of_a_small_sphere_in_water_um2_per_um3": {"400 to 700 nm": 15, "700 to 1350 nm": 8.2}, "mean_interband_ε2_from_800_to_2500_nm": 32}, "ground_state": {"method": "r²SCAN", "program": "dft", "energy_above_hull_meV_per_atom": 52, "magnetic_order": "none"}, "notes_on_the_results": {"notes": ["The mean ε₁ first rises through zero at 1.82 eV, but with an ε₂ of 9.1 that is too damped to count as a plasmon. The lowest zero that is sharp, or has little loss, is the plasmon at 13.79 eV.", "Up to 8 eV, the mean ε₂ of the transitions between bands has local peaks of 19 at 3.5 eV and 15 at 5.1 eV. It is already over 1 at 0.3 eV, the lowest energy that is looked at, so no onset is given. A clear window, in which it stays under 1 just above the plasmon, is looked for only where the plasmon lies under 5 eV.", "Between 0.5 and 5 eV, a small sphere of it in water absorbs with its most prominent peak at 4.48 eV, where its cross-section for each volume is 40 μm² per μm³ and ε is 1.1 + 9.8i. The sphere's plasmon needs ε₁ near −3.5 and a small ε₂.", "The remaining notes are on the crystal's structure and ground state.", "Another structure of this formula, one from Alexandria in space group P6_3/mmc, lies 37 meV per atom below the crystal."]}, "run_times": {"this_property": ["r²SCAN single point with independent-particle optics (4 atoms, 1,024 k-points, 36 empty bands): 56 s on 4 vCPUs (AMD EPYC)."]}}